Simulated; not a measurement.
{"formula": "Hf2TaMn3", "space_group": "P6_3/mmc", "property": "magnetic ground state among collinear orders", "method": {"name": "r²SCAN", "program": "dft", "known_error": "On metals of V to Ni other than oxides and halides in our tests, it told rightly whether a magnet has a net moment or is an antiferromagnet in 82 of 96, made strong magnets' net moments 14% too large on average, and gave moments to 13 of 22 that have no magnetic order. Its competing phases and elements may have used any of our builds. Put on one zero, their energies agreed within 0.13 meV per atom in nine of ten, but about one magnetic run in fifty ended in another state."}, "notes": ["The moments are spins alone, and a site's is that within a sphere whose radius is about 0.4 of its atom's shortest bond.", "The values with spin–orbit coupling rest on a further run, with no atom moved and the spins started along c. All the others leave it out.", "Plain r²SCAN's moments in the antiferromagnetic metals that we tested were about right where the measured ones are large, but 1 to 2 μB too high where those are about 2 μB or less. Plain r²SCAN also gives moments, small or large, to many metals that have no magnetic order."], "caution": "Some of these results are doubtful; see the notes after them.", "structure": {"cell": {"a": 5.155, "c": 8.687}, "sites": [["Hf", "4f", "1/3", "2/3", 0.0666], ["Ta", "2a", 0, 0, 0], ["Mn", "6h", 0.8287, 0.6574, 0.25]], "relaxed_in": "r²SCAN", "starting_structure": "a calculated one, made by putting other elements into a structure from the Materials Project or the Crystallography Open Database and relaxing it with the learned potential PET-OMat"}, "values": {"magnetic_order": "antiferromagnetic", "kind_of_order_is_decided_in_this_method": true, "net_moment_μB_per_formula_unit": 0.0, "site_moments_μB": {"Hf": [0.07, -0.07], "Mn": [2.86, -2.86]}, "with_spin_orbit": {"sizes_of_spin_moments_μB": {"Mn": 2.86}}, "without_it_on_the_same_k_points": {"sizes_of_spin_moments_μB": {"Mn": 2.86}}, "list_of_orders": [{"order": "the ground state's order (spins opposed in 2/3 of the Mn–Mn pairs at 2.51 Å, none at 2.65 Å and all at 4.60 Å)", "energy_meV_per_magnetic_atom": -146}, {"order": "spins opposed in 2/3 of the Mn–Mn pairs at 2.51 Å, none at 2.65 Å and none at 4.60 Å", "energy_meV_per_magnetic_atom": -100}, {"order": "spins opposed in 2/3 of the Mn–Mn pairs at 2.51 Å, 2/3 at 2.65 Å and 1/3 at 4.60 Å", "energy_meV_per_magnetic_atom": -95}, {"order": "spins opposed in 2/3 of the Mn–Mn pairs at 2.51 Å, 2/3 at 2.65 Å and 2/3 at 4.60 Å", "energy_meV_per_magnetic_atom": -87}, {"order": "parallel spins on Mn with Hf and Ta opposed", "energy_meV_per_magnetic_atom": 0}]}, "ground_state": {"method": "r²SCAN", "program": "dft", "energy_above_hull_meV_per_atom": 12}, "notes_on_the_results": {"notes": ["By their coarse meshes of k-points, the list's energies can be several meV off.", "Spins are opposed in 2/3 of the Mn–Mn pairs at 2.51 Å and in none at 2.65 Å.", "This is the lowest state found from 25 collinear starts. The list's distances and energies, per Mn, are from rougher runs with fewer k-points, on one structure close to the final one. With the two compared states relaxed and with the full k-points, this state lies 45 meV per Mn below the state whose large Mn spins are parallel. The list leaves out further states, from +37 up.", "By our own fit to the orders' energies, the Mn–Mn pairs at 2.51 Å favour opposed spins, yet this order has 1/3 of them parallel. So a non-collinear order, which this search leaves out, is likely to be lower.", "In its magnetic order, a distortion strains the crystal by up to 1.4% and shifts atoms by up to 0.04 Å, which is averaged out in the structure that is given."]}}